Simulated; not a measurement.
{"formula": "Zr4PdSi", "space_group": "P4/mcc", "property": "electric field gradients and quadrupole couplings", "method": {"name": "r²SCAN", "program": "our DFT code", "known_error": "In our tests on 74 crystals, none a known magnet or with a U, 83 quadrupole couplings lay typically 10% from the measured ones, but small ones can be far off, and in four salts with nearly degenerate d orbitals Fe's Mössbauer splittings were mostly 1.6 to 3 times too large."}, "notes": ["The gradients are for atoms at rest. Vzz is the tensor's principal value of largest size. A coupling is the size of eQVzz/h, for the isotope's tabulated quadrupole moment Q (Stone, IAEA, INDC(NDS)-0833, 2021).", "The gradient at Pd is what is left of large parts that cancel. In our repeats of gradients over 0.3 × 10²¹ V/m² that passed our other checks, our DFT code's and VASP's sizes differed by over a quarter at 3 of 36 sites of Pd and 12 of 55 of Pt.", "The gradients are those of the magnetic state, whose order, uneven filling of the orbitals or slight distortion can give a site a gradient or an asymmetry that the structure's symmetry forbids. Where it makes a site's atoms differ, the largest is given. An NQR line leaves out the hyperfine field of that order, which would split it."], "caution": "Some of these results are doubtful; see the notes after them.", "values": {"sites": {"Zr": {"Vzz_1e21_V_per_m2": 4.58, "asymmetry": 0.67, "isotope": "91Zr", "quadrupole_coupling_size_MHz": 19.5, "highest_NQR_line_MHz": 5.45}, "Pd": {"Vzz_1e21_V_per_m2": -6.82, "asymmetry": 0.0, "Vzz_axis": "along c (towards a neighbouring Pd)", "isotope": "105Pd", "quadrupole_coupling_size_MHz": 109, "highest_NQR_line_MHz": 32.7}, "Si": {"Vzz_1e21_V_per_m2": 4.78, "asymmetry": 0.0}}}, "structure": {"cell": {"a": 6.666, "c": 5.357}, "sites": [["Zr", "8m", 0.1616, 0.3464, 0], ["Pd", "2a", 0, 0, 0.25], ["Si", "2c", 0.5, 0.5, 0.25]], "relaxed_in": "r²SCAN", "starting_structure": "a calculated one from the Alexandria database"}, "ground_state": {"method": "r²SCAN", "program": "our DFT code", "energy_above_hull_meV_per_atom": 32, "magnetic_order": "antiferromagnetic"}, "notes_on_the_results": {"notes": ["By Löwdin's projections, Pd's d orbitals hold 9.21 electrons, and dxy + dx²−y² − (dxz + dyz)/2 − dz² is +0.04, with z along the axis of Vzz. These counts move charge from anions to cations, so they compare only between sites with like neighbours, and to about 0.03 electron. A positive imbalance makes Vzz more positive, but uneven p orbitals, which aren't counted, often outweigh it.", "At Zr and Si, a coarser mesh of k-points may change the gradient by up to a quarter, or by 0.04 × 10²¹ V/m² where it is small.", "The remaining notes are on the crystal's structure and ground state.", "DFT often gives a metal weak moments that the real one lacks, so this one's may not be real."]}, "run_times": {"this_property": ["Our DFT code, r²SCAN single point with electric field gradients, 2 runs (24 atoms, spin-polarised): 38 s (180 k-points) and 79 s (384 k-points) on 16 vCPUs (AMD EPYC).", "Our DFT code, r²SCAN single point (24 atoms, 180 k-points, spin-polarised): 49 s on 16 vCPUs (AMD EPYC).", "Together these used 44 vCPU-minutes."]}}